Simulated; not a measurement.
{"formula": "SrCuVTe3", "space_group": "P2_1/m", "property": "plasma frequency and Fermi velocity", "method": {"name": "r²SCAN+rVV10", "program": "The DFT code and BoltzTraP2 26.3.1", "known_error": "In our tests on 28 metals, its plasma frequencies missed the measured ones by 13% in the median and were mostly too high, most of all in the magnets Fe and FeSn, at 1.7 and 2.6 times the measured."}, "notes": ["BoltzTraP2 interpolated the bands from 475 irreducible k-points. The sums over the Fermi surface are at 300 K, without spin–orbit coupling. The plasma frequency is Drude's, unscreened. All electrons are taken to have one mean free path λ, which isn't calculated. Correlations that make electrons heavier are left out.", "These are the figures of the magnetic order that is given, and can change much with that order.", "The remaining notes are on the crystal's structure and ground state.", "r²SCAN+rVV10 can give a metal moments that are too large, or that the real one lacks, and can choose the wrong order."], "values": {"plasma_frequency_eV": 0.96, "rms_fermi_velocity_1e5_m_per_s": 1.39, "resistivity_times_mean_free_path_1e-16_ohm_m2": 81.9, "lowest_plasma_frequency_eV": 0.62, "highest_plasma_frequency_eV": 1.15, "resistivity_times_mean_free_path_along_best_axis_1e-16_ohm_m2": 63.8, "resistivity_times_mean_free_path_along_worst_axis_1e-16_ohm_m2": 153, "spin_polarisation_of_current_percent": 37}, "structure": {"cell": {"a": 8.366, "b": 4.171, "c": 9.553, "beta": 106.06}, "sites": [["Sr", "2e", 0.2076, 0.25, 0.2525], ["Cu", "2e", 0.0753, 0.25, 0.5828], ["V", "2e", 0.682, 0.25, 0.1638], ["Te", "2e", 0.106, 0.25, 0.8626], ["Te", "2e", 0.5497, 0.25, 0.8567], ["Te", "2e", 0.7513, 0.25, 0.4629]], "relaxed_in": "r²SCAN+rVV10", "starting_structure": "a calculated one from the Open Quantum Materials Database"}, "ground_state": {"method": "r²SCAN+rVV10", "program": "dft", "energy_above_hull_meV_per_atom": 69, "magnetic_order": "ferromagnetic"}, "notes_on_the_results": {"notes": ["The plasma frequency is 1.15 eV along b, 1.04 at 2° from [101] and 0.62 at 6° from [10−1], with a root mean square of 0.96.", "The resistivity times λ is 63.8 × 10⁻¹⁶ Ω m² along b, 69.2 at 2° from [101] and 153 at 6° from [10−1], with a harmonic mean of 81.9.", "The mean plasma frequency is 0.80 eV for the majority spin and 0.54 eV for the minority spin, which add in squares. In these sums the two spins have 0.43 and 0.07 states per eV and atom, with root-mean-square velocities of 1.24 and 2.12 × 10⁵ m/s. With one relaxation time, the current's spin polarisation is 37%, in favour of the majority spin."]}, "run_times": {"this_property": ["r²SCAN+rVV10 single point with band energies, 5 runs (12 atoms, 280 k-points, spin-polarised): from 45 s (bands at 72 k-points) to 68 s (bands at 320 k-points) on 16 vCPUs (AMD EPYC), summing to 5.1 min.", "BoltzTraP2, band interpolation and Boltzmann transport, 3 runs (12 atoms, 10 bands): from 3 s (72 irreducible k-points) to 3 s (475 irreducible k-points) on 4 vCPUs (AMD EPYC), summing to 9 s.", "Together these used 82 vCPU-minutes."]}}